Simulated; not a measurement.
{"material": "H-MoSTe (Te–Mo–S from the bottom) on MoSe₂, parallel", "series": ["One layer on MoSe₂, parallel, on a common lattice: the upper layer changes", "H-MoSTe (Te–Mo–S from the bottom) on one layer, parallel, on a common lattice: the lower layer changes"], "method": "Plane-wave PAW DFT in VASP, with static nuclei and a dipole correction, for a free-standing stack. It's relaxed in r²SCAN+rVV10 at 380 eV and 12×12 k-points, and again in each of rev-vdW-DF2, optB86b-vdW and LDA, on that method's own lattice. The layers are strained to one lattice, at which their tensions cancel, so there is no moiré. HSE06-D3(BJ) gives single points on the r²SCAN+rVV10 structures, at 350 eV and 9×9 k-points. Levels are generalised Kohn–Sham ones, on the mesh and the lines of symmetry, or for HSE06 on its mesh and at the main method's edges and valleys. Spin–orbit coupling is left out unless it's named, and starts with spin were tried in r²SCAN+rVV10. Each layer's type of structure is assumed, and it may never have been made in that form. The whole upper layer is shifted along the cell's long diagonal, and at each shift only its mean place in the plane is held. Each stacking keeps its symmetry, which in the hollows is threefold. Barriers and stresses are read from a Fourier series through those energies and slopes. Real bilayers switch by moving their walls, so the barrier gives no coercive field. The FFT grids are set by hand, so that compared runs share them, and VASP warns wherever one is under its accurate size.", "definitions": "In the eclipsed stacking the facing anions lie over each other, and the hollow ones are a third and two thirds of the cell's long diagonal from it. A stacking's letters are its planes' sites from the bottom, with capitals for the anions and a space between layers. Two layers are parallel if the sites run the same way from the first plane of each to its second. The binding energy is against the layers alone on the same lattice, per area of one interface, and a spacing is between the facing planes of atoms. The potential's step is the electrostatic potential in the vacuum above less that below, and so is positive where the dipole points up. An electron's vacuum level is that much higher below than above. The polarisation is the dipole per area, which is ε₀ times the step. The moved electrons are those that cross the middle of a gap as the layers are put together.", "known_errors": ["Against measurements, r²SCAN+rVV10's mean absolute error, as a share of their mean, is 16% for the steps of BN's and four dichalcogenides' parallel stacks of 2 to 6 layers (chiefly Wang et al., arXiv:2108.07659, and Cao et al., arXiv:2407.20303; 14 values, mostly too low; 18% in changes between like cases, with 13 of 16 the right way; mark met); 2.8% for a BN bilayer's steps up to 1.7 GPa (arXiv:2609.30491; 5 values, mostly too high; 13% in changes between like cases, with 10 of 10 the right way; mark met); 6% for the splittings at K between the layers of WSe₂ (2 values; 36% in changes between like cases, with 1 of 1 the right way; mark met); 7% for bilayers' shear modes (10 values, mostly too low; 29% in changes between like cases, with 4 of 4 the right way; mark met); 6% for their breathing modes (7 values, mostly too low; 48% in changes between like cases, with 5 of 5 the right way; mark met); 51% for a shear wall's width in WS₂ (Weston et al., arXiv:1911.12664, who don't define it; 1 value, too high; mark missed); 0.3% for hexagonal layers' lattice constants, against their bulk crystals' (11 values, mostly too high; 2.2% in changes between like cases, with 53 of 53 the right way; mark met); 1.6% for the distances between layers' middles, against their bulk crystals' (13 values, mostly too high; 3.4% in changes between like cases, with 67 of 67 the right way; mark met). The marks are our own, and were set beforehand.", "Barriers and binding energies weren't checked against measurements. In an early sample of these bilayers, the bridge's energy differs from the RPA's by 6% (40 cases, and 30% at worst) in r²SCAN+rVV10, and by 77% (40 cases, mostly above, and 124% at worst) in HSE06-D3(BJ). Neither the RPA nor HSE06-D3(BJ) has its own spacings, on which that energy depends steeply.", "The LDA has no long-range dispersion. Its binding energies in an early sample of bilayers differ from r²SCAN+rVV10's by 34% (144 cases, mostly below, and 50% at worst).", "In an early sample, Quantum ESPRESSO differs from VASP by 7% (47 cases, mostly below, and at worst −9.9 against +1.9 mV) in the step, and 11% (56 cases, mostly below, and 18% at worst) in the bridge's energy. Each such percentage is the sum of the differences' sizes over the sum of the values'. A later case can differ by more than the sample's worst.", "A Janus layer's own step differs between the codes through Quantum ESPRESSO's potentials, which were made for PBE. In one MoSSe layer its step is 11% under VASP's with PseudoDojo's and 5% over with SG15's, while harder potentials move VASP's by under 2%.", "Band edges and gaps weren't checked against measurements. These methods' gaps, HSE06's included, are usually under a free layer's quasiparticle gap."], "layers_from_the_bottom": [{"layer": "MoSe₂", "structure": "trigonal prismatic (H)", "r²SCAN+rVV10": {"own_lattice_constant_A": 3.302, "strain_percent": 0.69, "size_of_its_own_step_V": 0.0}}, {"layer": "H-MoSTe (Te–Mo–S from the bottom)", "structure": "trigonal prismatic (H)", "r²SCAN+rVV10": {"own_lattice_constant_A": 3.35, "strain_percent": -0.73, "size_of_its_own_step_V": 1.536}}], "symmetry": "The two hollow stackings aren't related by symmetry, so they can differ in energy, and their dipoles needn't be opposite.", "lattice_constant_A": {"r²SCAN+rVV10": 3.325, "rev-vdW-DF2": 3.317, "optB86b-vdW": 3.314, "LDA": 3.268}, "binding_energy_in_the_lower_hollow_meV_per_A2": {"r²SCAN+rVV10": 21.75, "LDA": 13.54}, "stackings": {"first hollow": {"sites": "AbA BcB", "spacing_A": {"r²SCAN+rVV10": 3.504, "rev-vdW-DF2": 3.389, "optB86b-vdW": 3.401, "LDA": 3.298}, "potential's_step_mV": {"r²SCAN+rVV10": -1431.1, "rev-vdW-DF2": -1342.1, "optB86b-vdW": -1349.8, "LDA": -1303.2, "HSE06-D3(BJ)": -1524.0}, "upward_force_left_on_the_upper_layer_eV_per_A_per_cell": {"HSE06-D3(BJ)": -0.17}, "electrons_moved_up_1e12_per_cm2": {"r²SCAN+rVV10": [-3.59]}, "shear_mode_of_rigid_layers_per_cm": {"r²SCAN+rVV10": 14.3, "optB86b-vdW": 15.5, "LDA": 17.1}, "breathing_mode_of_rigid_layers_per_cm": {"r²SCAN+rVV10": 27.6, "rev-vdW-DF2": 28.8, "optB86b-vdW": 28.4, "LDA": 28.6}, "gap_eV": {"r²SCAN+rVV10": 0.593, "rev-vdW-DF2": 0.714, "rev-vdW-DF2 with spin–orbit coupling": 0.687, "optB86b-vdW": 0.725, "LDA": 0.815, "HSE06": 0.928}, "valence_and_conduction_edges_against_the_vacuum_above_eV": {"r²SCAN+rVV10": [-6.13, -5.537], "rev-vdW-DF2": [-6.17, -5.456], "rev-vdW-DF2 with spin–orbit coupling": [-6.155, -5.468], "optB86b-vdW": [-6.129, -5.404], "LDA": [-6.188, -5.373], "HSE06": [-6.375, -5.447]}, "their_places": {"r²SCAN+rVV10": ["Γ, with 1% and 99% on the layers from the bottom", "K, with 100% and 0% on the layers from the bottom"], "rev-vdW-DF2 with spin–orbit coupling": ["0.06 of the way from Γ to K, with 2% and 98% on the layers from the bottom", "K, with 100% and 0% on the layers from the bottom"], "HSE06": ["Γ, with 1% and 99% on the layers from the bottom", "K, with 100% and 0% on the layers from the bottom"]}}, "second hollow": {"sites": "AbA CaC", "energy_over_the_first_hollow_meV_per_cell": {"r²SCAN+rVV10": -6.71, "LDA": -10.56, "HSE06-D3(BJ)": -14.1}, "spacing_A": {"r²SCAN+rVV10": 3.454, "rev-vdW-DF2": 3.331, "optB86b-vdW": 3.342, "LDA": 3.222}, "potential's_step_mV": {"r²SCAN+rVV10": -1359.1, "rev-vdW-DF2": -1261.7, "optB86b-vdW": -1272.7, "LDA": -1204.4, "HSE06-D3(BJ)": -1454.3}, "upward_force_left_on_the_upper_layer_eV_per_A_per_cell": {"HSE06-D3(BJ)": -0.177}, "electrons_moved_up_1e12_per_cm2": {"r²SCAN+rVV10": [-5.73]}, "shear_mode_of_rigid_layers_per_cm": {"r²SCAN+rVV10": 16.4, "optB86b-vdW": 18.0, "LDA": 20.4}, "breathing_mode_of_rigid_layers_per_cm": {"r²SCAN+rVV10": 27.8, "rev-vdW-DF2": 29.1, "optB86b-vdW": 28.8, "LDA": 29.4}, "gap_eV": {"r²SCAN+rVV10": 0.65, "rev-vdW-DF2": 0.775, "rev-vdW-DF2 with spin–orbit coupling": 0.75, "optB86b-vdW": 0.784, "LDA": 0.909, "HSE06": 0.981}, "valence_and_conduction_edges_against_the_vacuum_above_eV": {"r²SCAN+rVV10": [-6.122, -5.471], "rev-vdW-DF2": [-6.159, -5.384], "rev-vdW-DF2 with spin–orbit coupling": [-6.145, -5.395], "optB86b-vdW": [-6.118, -5.334], "LDA": [-6.172, -5.262], "HSE06": [-6.366, -5.385]}, "their_places": {"r²SCAN+rVV10": ["Γ, with 2% and 98% on the layers from the bottom", "K, with 100% and 0% on the layers from the bottom"], "rev-vdW-DF2 with spin–orbit coupling": ["0.06 of the way from Γ to K, with 2% and 98% on the layers from the bottom", "K, with 100% and 0% on the layers from the bottom"], "HSE06": ["Γ, with 2% and 98% on the layers from the bottom", "K, with 100% and 0% on the layers from the bottom"]}}, "bridge": {"sites": "midway between the hollows", "energy_over_the_first_hollow_meV_per_cell": {"r²SCAN+rVV10": 10.46, "LDA": 13.43, "HSE06-D3(BJ)": 21.63}, "spacing_A": {"r²SCAN+rVV10": 3.58, "LDA": 3.406}, "potential's_step_mV": {"r²SCAN+rVV10": -1403.3, "LDA": -1267.4, "HSE06-D3(BJ)": -1497.6}, "upward_force_left_on_the_upper_layer_eV_per_A_per_cell": {"HSE06-D3(BJ)": -0.159}}, "eclipsed": {"sites": "AbA AbA", "energy_over_the_first_hollow_meV_per_cell": {"r²SCAN+rVV10": 63.95, "LDA": 64.5, "HSE06-D3(BJ)": 129.45}, "spacing_A": {"r²SCAN+rVV10": 4.046, "rev-vdW-DF2": 3.953, "optB86b-vdW": 3.957, "LDA": 3.975}, "potential's_step_mV": {"r²SCAN+rVV10": -1436.7, "rev-vdW-DF2": -1346.1, "optB86b-vdW": -1356.6, "LDA": -1319.9, "HSE06-D3(BJ)": -1532.0}, "upward_force_left_on_the_upper_layer_eV_per_A_per_cell": {"HSE06-D3(BJ)": -0.124}}}, "sliding_between_the_hollows": {"change_in_the_step_from_the_first_to_the_second_mV": {"r²SCAN+rVV10": 71.9, "rev-vdW-DF2": 80.4, "optB86b-vdW": 77.1, "LDA": 98.8, "HSE06-D3(BJ)": 69.7}, "half_the_change_in_polarisation_pC_per_m": {"r²SCAN+rVV10": 0.318, "rev-vdW-DF2": 0.356, "optB86b-vdW": 0.341, "LDA": 0.437, "HSE06-D3(BJ)": 0.309}, "methods_agree_on_that_change's_sign": "yes", "methods_agree_on_the_lower_hollow": "yes", "barrier_from_the_lower_hollow_meV_per_cell": {"r²SCAN+rVV10": 17.32, "LDA": 24.2}, "barrier_from_the_lower_hollow_meV_per_A2": {"r²SCAN+rVV10": 1.808, "LDA": 2.617}, "barrier_from_the_higher_hollow_meV_per_cell": {"r²SCAN+rVV10": 10.61, "LDA": 13.64}, "largest_shear_stress_out_of_the_lower_hollow_MPa": {"r²SCAN+rVV10": 448.0, "LDA": 672.0}}, "r²SCAN+rVV10_along_the_long_diagonal": {"shift_from_the_eclipsed_stacking_A": [0.0, 0.96, 1.92, 2.4, 2.88, 3.36, 3.84, 4.799], "energy_meV_per_cell": [63.95, 38.43, 0.0, 6.54, 10.46, 2.37, -6.71, 37.5], "spacing_A": [4.046, 3.808, 3.504, 3.551, 3.58, 3.519, 3.454, 3.799], "potential's_step_mV": [-1436.7, -1424.8, -1431.1, -1422.6, -1403.3, -1376.5, -1359.1, -1412.5]}, "r²SCAN+rVV10_structure_in_the_second_hollow": {"cell_A": [[2.8797, -1.6626, 0.0], [2.8797, 1.6626, 0.0], [0.0, 0.0, 24.0]], "fractional_positions": {"Se": "0.0000 0.0000 0.2887; 0.0000 0.0000 0.4265", "Mo": "0.3333 0.3333 0.3576; 0.0000 0.0000 0.6497", "Te": "0.6667 0.6667 0.5704", "S": "0.6667 0.6667 0.7113"}}, "run_times": ["r²SCAN+rVV10 relaxation in VASP, 13 runs (3 to 6 atoms): 42 to 401 s each on 8 vCPUs (AMD EPYC, Intel Xeon).", "r²SCAN+rVV10 relaxation in VASP, 8 runs (3 to 6 atoms): 89 to 8,460 s each on 16 vCPUs (AMD EPYC).", "r²SCAN+rVV10 single point and bands in VASP, 2 runs (6 atoms): 113 to 129 s each on 16 vCPUs (AMD EPYC).", "r²SCAN+rVV10 single points in VASP, 2 runs (6 atoms): 370 to 550 s each on 8 vCPUs (AMD EPYC).", "rev-vdW-DF2 relaxation in VASP, 18 runs (3 to 6 atoms): 38 to 374 s each on 8 vCPUs (AMD EPYC, Intel Xeon).", "rev-vdW-DF2 single point and bands in VASP, 2 runs (6 atoms): 92 to 98 s each on 8 vCPUs (AMD EPYC, Intel Xeon).", "rev-vdW-DF2 single point and bands with spin–orbit coupling in VASP, 2 runs (6 atoms): 384 to 398 s each on 16 vCPUs (AMD EPYC).", "rev-vdW-DF2 single points in VASP, 2 runs (6 atoms): 287 to 308 s each on 8 vCPUs (AMD EPYC).", "optB86b-vdW relaxation in VASP, 18 runs (3 to 6 atoms): 27 to 320 s each on 8 vCPUs (AMD EPYC, Intel Xeon).", "optB86b-vdW single point and bands in VASP, 2 runs (6 atoms): 90 to 145 s each on 8 vCPUs (AMD EPYC, Intel Xeon).", "optB86b-vdW single points in VASP, 2 runs (6 atoms): 229 to 349 s each on 8 vCPUs (AMD EPYC, Intel Xeon).", "LDA relaxation in VASP, 18 runs (3 to 6 atoms): 18 to 350 s each on 8 vCPUs (AMD EPYC, Intel Xeon).", "LDA single point and bands in VASP, 2 runs (6 atoms): 134 to 172 s each on 8 vCPUs (AMD EPYC).", "LDA single points in VASP, 2 runs (6 atoms): 279 to 327 s each on 8 vCPUs (AMD EPYC).", "HSE06-D3(BJ) single point in VASP, 4 runs (6 atoms): 844 to 1,482 s each on 32 vCPUs (AMD EPYC).", "r²SCAN+rVV10 single points with spin in VASP, 2 runs (6 atoms): 323 to 532 s each on 8 vCPUs (AMD EPYC).", "r²SCAN+rVV10 single points of the layers, together and alone, in VASP, 2 runs (6 atoms): 121 to 138 s each on 8 vCPUs (AMD EPYC)."]}